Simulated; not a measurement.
{"formula": "Mg5CdO6", "space_group": "C2/m", "property": "point defect", "of": {"defect": "F on O's site", "site": ["O", "8j", 0.2373, 0.1761, 0.2434]}, "method": {"name": "r²SCAN supercell at one k-point, searched from several starting structures in PBEsol, corrected for its size, and set against HSE06's band edges", "program": "VASP 6.6.1, with our DFT code for the band edges and the permittivity, and pydefect 0.10.1 for the correction"}, "notes": ["Charges from +1 to −1 were calculated, in a supercell of 96 atoms whose images lie 10.6 Å apart. There, at one mean-value k-point, away from Γ, VASP relaxed twelve defect structures with PBEsol, and then, with r²SCAN, the best at each charge that the defect held. A relaxation stops, often at its first step in the second functional, once it is predicted to gain under 4 meV more in the first or 8 meV in the second, and that gain is counted. One that runs out of steps may have up to 50 meV left. The size correction (after Kumagai and Oba) uses a static permittivity of 12.3 to 13.0 by axis. Of two sites it is on the one that is lowest at a charge of +1, by 0.16 eV in PBEsol. Its other charges were started only there, and on another site its levels may differ.", "The remaining notes are on the crystal's structure and ground state.", "The gap in r²SCAN is typically 20 to 30% too narrow, by our tests."], "caution": "Some of these results are doubtful; see the notes after them.", "structure": {"cell": {"a": 5.284, "b": 9.145, "c": 5.275, "beta": 109.63}, "sites": [["Mg", "2a", 0, 0, 0], ["Mg", "4g", 0, 0.3331, 0], ["Mg", "4h", 0, 0.1675, 0.5], ["Cd", "2d", 0, 0.5, 0.5], ["O", "4i", 0.2371, 0, 0.7657], ["O", "8j", 0.2373, 0.1761, 0.2434]], "relaxed_in": "r²SCAN", "starting_structure": "a calculated one from the Alexandria database"}, "values": {"host_band_gap_eV": 4.55, "stable_charges": [1, 0], "further_charges_may_be_stable": true, "transition_levels": [{"charges": "+1/0", "above_valence_band_eV": null, "below_conduction_band_eV": null}], "formation_energy_with_fermi_level_at_valence_band_top_eV": {"+1": -1.78, "0": null, "-1": 7.93}, "formation_energy_with_fermi_level_in_mid_gap_eV": 0.5, "growth_for_these_energies": {"favours_the_defect": "most", "chemical_potentials_from_elements_at_0_K_eV": {"F": -4.04, "O": -2.51}, "in_equilibrium_with": ["the phases into which the crystal would decompose, in its place", "elemental Cd", "solid CdO from the Materials Project", "solid MgO from the Materials Project", "solid MgF₂ from the Materials Project"]}, "unpaired_electrons": {"+1": 0, "0": 1}}, "ground_state": {"method": "r²SCAN", "program": "our DFT code", "energy_above_hull_meV_per_atom": 55, "magnetic_order": "none"}, "notes_on_the_results": {"notes": ["Aligned by the mean electrostatic potential, HSE06's valence-band top lies 0.81 eV below r²SCAN's, and its conduction-band bottom 0.11 eV above r²SCAN's, whose gap is 3.63 eV with the supercell's settings. Unless it is said below, a deep level stays put while those edges move, so its depth changes by that edge's shift.", "It isn't known whether the defect can turn negative.", "At a charge of +1, it has 5 Mg at 2.07 to 2.32 Å and 1 Cd at 2.41 Å, where O had 5 Mg at 2.05 to 2.19 Å and 1 Cd at 2.26 Å. At a charge of 0 the defect has the localised electron. 36% of its orbital is on one Cd, with 34% in all on four O and 7% on one F nearby. The Cd's 5 bonds to O, of 2.21 to 2.27 Å, lengthen by between 0.09 and 0.11 Å, and its bond to F, of 2.41 Å, lengthens by 0.11 Å.", "These energies put the crystal 55 meV per atom above its competing phases of other formulas, so it is taken as level with them, which narrows the chemical potentials' range or fixes them.", "The following capture's numbers are only for information, and aren't settled, since the energy of one of its two charges isn't. At a charge of 0 the defect can capture a hole from the valence-band top, which frees 4.19 eV. The atoms then move, by 2.2 amu^½ Å in mass-weighted distance, and give 1.30 eV to phonons, so the emission peaks at 2.89 eV. Of that relaxation, 0.41 eV is the correction for the cell's size, mostly for the ions' polarisation beyond it. The motion and its forces are only those within the cell. By the forces that set off that motion, the phonons' mean energy is 65 meV, and so the Huang–Rhys factor is 20. That makes the band 0.68 eV wide at half its height in the cold, and 0.74 eV at 300 K. The two states' parabolas cross 1.6 eV up, which is the classical barrier to capture without light. Any error in HSE06's gap passes into these energies.", "At a charge of 0 the electron is loosely trapped. In our tests such ones came out up to 1.1 eV deeper than in HSE06, so that charge's energy and levels aren't settled.", "These numbers aren't settled, and are only for information. With the Fermi level at the valence-band top, the formation energy came out at 2.41 eV at a charge of 0. A localised carrier's energy is from an orbital of the distorted cell without it, and moves with its band edge from r²SCAN to HSE06. Counted from the valence-band top, the runs put the level (+1/0) at 4.19 eV.", "F₂ and O₂ are taken as no richer than at 1000 K and 1 bar, and all else is at 0 K. With the Fermi level less than 1.78 eV above the valence-band top its energy is below zero, so it would form until it had pushed the Fermi level back. No growth is in equilibrium with so unstable a crystal. Its own atoms' chemical potentials are on average 0.05 eV higher than those that are used, and one element's may be many times that, which would shift the formation energies, but not the levels.", "Only the nearest neighbours are listed, so longer bonds may be left out. HSE06 often makes so wide a gap too narrow, by a few tenths of an eV or, in the widest, by over 2 eV, so levels may lie further from one edge or both than is given, and one just inside the true gap may be missed. The edges' error also passes into the formation energies of charged states, and of those with a shallow or localised carrier."], "on_the_method": {"known_error": "Twenty donors' levels were 0.15 eV from measured ones on average, but the seven deeper than 0.1 eV were 0.4 off and the worst 1.4; formation energies were 0.5 eV off for Schottky and Frenkel pairs, nearly all in halides, and a like calculation of neutral oxygen vacancies was 0.8 eV off."}}, "run_times": {"this_property": ["Our DFT code, r²SCAN single point (12 atoms, 100 k-points): 6 s on 4 vCPUs (AMD EPYC).", "Our DFT code, HSE06 single point with band energies (12 atoms, 36 k-points, bands at 1 k-point): 17 s on 16 vCPUs (AMD EPYC).", "Our DFT code, r²SCAN single point with band energies (12 atoms, 180 k-points, bands at 4 k-points): 9 s on 4 vCPUs (AMD EPYC).", "Our DFT code, r²SCAN DFPT Γ-point phonons, permittivity and Born charges with their ground state (12 atoms, 100 k-points, further k-points of its own for the field's response): 24 s on 16 vCPUs (AMD EPYC).", "pydefect, finite-size charge corrections, 16 runs: 2 to 4 s each on 4 vCPUs (AMD EPYC), summing to 39 s.", "Its runs, timed or not, include those on the perfect crystal, and any on an element, but not those behind its hull of competing phases."]}}